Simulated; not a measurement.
{"formula": "Na2CdPaSe4", "space_group": "P2/m", "property": "band gap", "method": {"name": "HSE06, without phonons or spin–orbit coupling", "program": "dft", "known_error": "We have no test on such magnets, and in our tests on four magnetic dioxides of actinides HSE06 missed the measured gap by 0.3 eV on average."}, "notes": ["Whether the gap is direct is judged in the zone of the magnetic cell, which is 4 times as large as the crystal's primitive cell and folds its bands.", "Spin–orbit coupling, which is left out, splits a partly filled f shell, and may change this gap markedly.", "The remaining notes are on the crystal's structure and ground state.", "Few compounds of Pa have been made, so a missing competing phase is likelier than usual.", "A partly filled 5f shell has several states in r²SCAN, and a calculation can end in one that is up to 0.1 eV per atom above the lowest, with another gap and another ranking of the magnetic orders.", "r²SCAN puts the filled 5f levels of protactinium too high and the empty ones too low, so the real gap may be much wider than r²SCAN's.", "r²SCAN+rVV10 can choose the wrong magnetic order, or give one to a crystal that really has none."], "caution": "Some of these results are doubtful; see the notes after them.", "structure": {"cell": {"a": 7.029, "b": 4.151, "c": 7.336, "beta": 109.67}, "sites": [["Na", "1a", 0, 0, 0], ["Na", "1e", 0.5, 0.5, 0], ["Cd", "1f", 0, 0.5, 0.5], ["Pa", "1g", 0.5, 0, 0.5], ["Se", "2m", 0.24, 0, 0.7265], ["Se", "2n", 0.2598, 0.5, 0.2586]], "relaxed_in": "r²SCAN+rVV10", "starting_structure": "a calculated one from the Alexandria database"}, "values": {"band_gap_eV": 2.1, "gap_type": "direct", "least_direct_gap_eV": 2.1, "band_gap_with_spin_orbit_eV": null}, "ground_state": {"method": "r²SCAN+rVV10", "program": "dft", "energy_above_hull_meV_per_atom": 32, "band_gap_eV": 0.7, "band_gap_with_spin_orbit_eV": 0.55, "magnetic_order": "antiferromagnetic"}, "notes_on_the_results": {"notes": ["HSE06's state is the lower of two that were found with the d or f orbitals filled differently, by 68 meV per atom.", "HSE06 with spin–orbit coupling isn't set up here for magnets. The change that the coupling makes in r²SCAN+rVV10 would leave a gap of 1.95 eV, but what it does to this partly filled shell there needn't hold in HSE06.", "The remaining notes are on the crystal's structure and ground state.", "The ground state's moments on protactinium are the spins alone, without the orbital moments that spin–orbit coupling brings. The real moments on protactinium, and their order, may be quite different, or they may vanish.", "Against the structure on which the magnetic orders were first compared, the lowest one's relaxation strains the crystal by up to 1.9%.", "The ground state's band edges weren't searched for again with spin–orbit coupling, so its gap with that may be too wide."]}, "run_times": {"this_property": ["HSE06 single point with band energies, 2 runs (32 atoms, 9 k-points, bands at 5 k-points, spin-polarised): 8.9 to 10 min each on 32 vCPUs (AMD EPYC).", "PBEsol+U single point, 2 runs (32 atoms, 4 k-points, spin-polarised): 60 to 87 s each on 4 vCPUs (AMD EPYC).", "PBEsol+U search for the lowest filling of the orbitals (32 atoms, 4 k-points, spin-polarised, light settings): 6.6 min on 16 vCPUs (AMD EPYC).", "Together these used 12 vCPU-hours."]}}